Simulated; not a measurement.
{"formula": "LaAuGa", "space_group": "P-6m2", "property": "Mössbauer parameters", "of": {"nucleus": "197Au"}, "method": {"name": "r²SCAN", "program": "dft", "known_error": "Those of linear gold(I) were 11 to 38% too small, and those of square-planar gold(III) up to 1.9 mm/s off, most of all where the measured one is near zero."}, "notes": ["Spin–orbit coupling is left out, which can move the gradients at and beside Au. In our tests it moved some heavy elements' by next to nothing, and Bi's in Bi₂Se₃ by over half.", "The line was fitted to shifts from −1.47 to +2.45 mm/s, so one outside that range may be further off."], "values": {"sites": {"Au": {"isomer_shift_mm_per_s": null, "quadrupole_splitting_mm_per_s": 5.65, "Vzz_1e21_V_per_m2": 53.3, "asymmetry": 0, "Vzz_axis": "along c"}}}, "structure": {"cell": {"a": 4.631, "c": 7.631}, "sites": [["La", "1a", 0, 0, 0], ["La", "1b", 0, 0, 0.5], ["Au", "2h", "1/3", "2/3", 0.2436], ["Ga", "2i", "2/3", "1/3", 0.2773]], "relaxed_in": "r²SCAN", "starting_structure": "a calculated one from the Alexandria database"}, "ground_state": {"method": "r²SCAN", "program": "dft", "energy_above_hull_meV_per_atom": 22, "magnetic_order": "none"}, "notes_on_the_results": {"notes": ["The parameters are for atoms at rest. Velocities are for the γ ray of 77.3 keV. The splitting has the sign of eQVzz, for the ground level's tabulated quadrupole moment Q of +547 mb (Stone, IAEA, INDC(NDS)-0833, 2021).", "At Au the isomer shift comes out as +4.93 mm/s.", "By Löwdin's projections in the DFT code, Au's d orbitals hold 9.55 electrons, and dxy + dx²−y² − (dxz + dyz)/2 − dz² is −0.06, with z along the axis of Vzz. These counts move charge from anions to cations, so they compare only between sites with like neighbours, and to about 0.03 electron. A positive imbalance makes Vzz more positive, but uneven p orbitals, which aren't counted, often outweigh it.", "The isomer shift is against a source in Pt, from the density at the nucleus by a straight line that is fitted to the measured shifts of 12 sites. It misses those by nearly a fifth of their range, so the shift isn't given as a value.", "The remaining notes are on the crystal's structure and ground state.", "The crystal lies 22 meV per atom above another structure of this formula, one from Alexandria in space group Imm2."]}, "run_times": {"this_property": ["r²SCAN single point with electric field gradients (6 atoms, 3,300 k-points): 61 s on 4 vCPUs (Intel Xeon).", "r²SCAN single point with electric field gradients on a coarser k-mesh as a check (6 atoms, 1,764 k-points): 49 s on 4 vCPUs (Intel Xeon).", "r²SCAN single point (6 atoms, 847 k-points): 25 s on 4 vCPUs (Intel Xeon).", "Together these used 9.0 vCPU-minutes."]}}